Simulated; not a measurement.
{"what": "The passage of one Ta atom through monolayer 1T-HfS₂ with two S vacancies, one in each face and as close as they can be.", "series": ["Metals through monolayer 1T-HfS₂ with two S vacancies, one in each face and as close as they can be (the metal changes)", "Ta through openings in monolayer 1T-HfS₂ (the opening changes)", "Ta through sheets with two chalcogen vacancies, one in each face and as close as they can be (the sheet changes)"], "method": "Plane-wave PAW DFT in our DFT code, with a smooth cutoff about 330 eV, Gaussian smearing of 0.01 eV, a dipole correction and a search for lower electronic states at each minimum and top. Structures, and every value that names no other method, are from r²SCAN+rVV10 on Γ alone, at its own lattice constant. The values of HSE06+rVV10, rev-vdW-DF2, RPBE are single points at those structures, and not their own minima or saddles. HSE06's rVV10 has our DFT code's own fitted damping. RPBE has no dispersion. Each value under energies includes the change that r²SCAN+rVV10 gave on a Γ-centred 3×3 k-mesh. The periodic cell is neutral, with one guest, and the sheet free-standing, with no substrate, metal film or field. Energies are static, with no zero-point or thermal terms, and with collinear spin and no spin–orbit coupling.", "search": "The learned potential PET-MAD-S 1.6 proposed the structures: it dropped the atom on up to ten spots of each face (or of one, where they're alike) and put it at 16 random places in the sheet, all within 3.4 Å of the defect's middle, and relaxed 15 ways through, of which 2 had their minima relaxed in DFT. The minima and tops given here were then relaxed in r²SCAN+rVV10, with every atom free and the cell fixed, the tops by a climbing elastic band. The atom was also dropped into the widest channel in r²SCAN+rVV10 itself. The path is the lowest over all those hops, which may be joined through copies by symmetry. Hops that looked far lower than the highest weren't climbed. No path was tried on which the atom stays behind in place of one of the sheet's, so a lower route may exist.", "lab_check": "The barriers are unchecked, as we found no measured one for a metal's passage through a known opening. Against related measurements, mostly on supported sheets or bulk crystals, r²SCAN+rVV10 missed two of our marks. Taking a top under the free atom's energy plus 0.3 eV as passable, it gave 4 of 5 reported outcomes (3 of them inferred with DFT's help), but not the only one that was blocked, Au at bilayer silica. For K on graphene it gave a binding 46% (0.46 eV) stronger, and a height just over 7% lower, than those on graphite, against marks of 25% and 7%. It met our marks on 6 bond lengths in graphene's holes (1.2% off on average; 4 are EXAFS fits of N-doped carbon powders) and on adatoms' sites and magnetism (5 of 6 right, but not Co's site).", "known_errors": "The search can miss a lower path or minimum. A second one, with other random starts and twice the effort, moved 5 of 58 random cases' barriers by over 0.1 eV: one down by 0.4 eV (53%), and four up by 8 to 14%. Another learned potential led DFT to a barrier over 0.1 eV lower in 2 of 27 (by 4 to 5%), and to such a deeper minimum in 1 of 28 (by 7% of its binding). Cells about twice as large moved 10 barriers by 0.05 eV on average (1.5% of their mean, but 45% of the smallest), and their binding energies by up to 7%, though the cases that depend most on the k-mesh weren't among them. In 4 cases VASP, on the same structures, differed by up to 0.02 eV in the barrier (at most 8%) and up to 0.13 eV in the binding energy (29% of that one).", "definitions": "A minimum counts if the guest has pulled none of the sheet's atoms from its place and lies within 4.2 Å of the defect's axis, or else only where no other was found. A landing is the lowest such one that an atom dropped from that side relaxed into, which can lie within the sheet, or at which the proposed paths stopped at over 1.9 Å from the middle on that side, if the way from there has the same top. A barrier is the path's top over that landing, so it leaves out the energy to get away again afterwards. The binding energy is the free atom's and the empty sheet's, less that of the deepest minimum that counts, which needn't lie on the path. A height is over the sheet's middle plane, as that lies about the atom. The solid metal is bcc Ta.", "empty_sheet": {"cell": "Hf16S30", "unstrained_lattice_constant_A": 3.633, "faces_are_alike": true, "widest_straight_channel_radius_to_the_nuclei_A": 2.2, "cell_moment_muB": {"r²SCAN+rVV10": 2.0, "HSE06+rVV10": 2.0, "rev-vdW-DF2": 2.0, "RPBE": 2.0}, "about_the_moments": "On the finer k-mesh r²SCAN+rVV10 gives the cell 1.78 μB, so these moments, and the splitting of any levels, come partly from the coarser one.", "highest_filled_and_lowest_empty_level_from_the_upper_vacuum_eV": {"r²SCAN+rVV10": [-5.05, -4.95], "HSE06+rVV10": [-5.07, -4.81]}, "about": "This is the lowest form that was found from starts near the plain cut. One whose atoms have hopped to other sites could be lower.", "largest_move_as_the_opening_relaxed_A": 0.38}, "free_atom_moment_muB": {"r²SCAN+rVV10": 3.0, "HSE06+rVV10": 3.0, "rev-vdW-DF2": 3.0, "RPBE": 3.0}, "energies": {"barrier_from_above_eV": {"r²SCAN+rVV10": 1.89, "HSE06+rVV10": 2.16, "rev-vdW-DF2": 1.55, "RPBE": 1.88}, "binding_energy_eV": {"r²SCAN+rVV10": 6.07, "HSE06+rVV10": 6.19, "rev-vdW-DF2": 6.02, "RPBE": 5.26}, "top_over_the_free_atom_eV": {"r²SCAN+rVV10": -4.18, "HSE06+rVV10": -4.03, "rev-vdW-DF2": -4.47, "RPBE": -3.38}, "deepest_minimum_over_the_solid_metal_eV": {"r²SCAN+rVV10": 2.24}, "top_over_the_solid_metal_eV": {"r²SCAN+rVV10": 4.13}, "deepest_minimum_over_an_adatom_on_the_perfect_sheet_eV": {"r²SCAN+rVV10": -0.9, "HSE06+rVV10": -1.1, "rev-vdW-DF2": -0.51, "RPBE": -0.59}, "top_over_an_adatom_on_the_perfect_sheet_eV": {"r²SCAN+rVV10": 0.99, "HSE06+rVV10": 1.07, "rev-vdW-DF2": 1.04, "RPBE": 1.3}}, "agreement": {"barrier_from_above": "The 4 functionals span 0.61 eV (32% of r²SCAN+rVV10's value), and agree on the sign.", "binding_energy": "The 4 functionals span 0.93 eV (15% of r²SCAN+rVV10's value), and agree on the sign.", "top_over_the_free_atom": "The 4 functionals span 1.09 eV (26% of r²SCAN+rVV10's value), and agree on the sign."}, "rates": {"about": "log₁₀ of the passages a second of an atom at the upper landing, by Arrhenius's law with an assumed, and not calculated, attempt frequency of 10¹³ per second. It leaves out getting away on the far side, and the atom's leaving by easier ways.", "at_100_C": {"r²SCAN+rVV10": -12.5, "HSE06+rVV10": -16.2, "rev-vdW-DF2": -7.9, "RPBE": -12.4, "spread_in_decades": 8.2}, "at_400_C": {"r²SCAN+rVV10": -1.2, "HSE06+rVV10": -3.2, "rev-vdW-DF2": 1.4, "RPBE": -1.1, "spread_in_decades": 4.6}}, "landing_from_above": {"height_A": 1.77, "nearest_neighbours_A": {"S": [2.39, 2.39], "Hf": [2.79, 2.79, 3.02]}, "guest_hirshfeld_moment_muB": 0.06, "guest_bader_charge_e": 0.12, "largest_move_of_a_sheet_atom_A": 0.3, "cell_moment_muB": {"r²SCAN+rVV10": 1.0, "HSE06+rVV10": 1.0, "rev-vdW-DF2": 1.0, "RPBE": 1.0}, "about_the_moments": "On the finer k-mesh r²SCAN+rVV10 gives the cell 0.55 μB, so these moments, and the splitting of any levels, come partly from the coarser one.", "highest_filled_and_lowest_empty_level_from_the_upper_vacuum_eV": {"r²SCAN+rVV10": [-4.84, -4.68], "HSE06+rVV10": [-4.86, -4.53]}}, "top_of_the_path": {"height_A": -0.01, "nearest_neighbours_A": {"S": [2.46, 2.47], "Hf": [2.56, 2.56, 3.18, 3.19]}, "guest_hirshfeld_moment_muB": 0.11, "guest_bader_charge_e": 0.04, "largest_move_of_a_sheet_atom_A": 0.9, "cell_moment_muB": {"r²SCAN+rVV10": 1.0, "HSE06+rVV10": 1.0, "rev-vdW-DF2": 1.0, "RPBE": 1.0}, "about_the_moments": "On the finer k-mesh r²SCAN+rVV10 gives the cell 0.78 μB, so these moments, and the splitting of any levels, come partly from the coarser one.", "highest_filled_and_lowest_empty_level_from_the_upper_vacuum_eV": {"r²SCAN+rVV10": [-5.13, -4.98], "HSE06+rVV10": [-5.19, -4.85]}, "energy_of_bending_the_sheet_alone_eV": 1.98}, "path": {"about": "From above to below, in r²SCAN+rVV10, without the finer mesh. Energies count from the landing from above, and the images' include the smearing's entropy.", "steps": [{"minimum_eV": 0.0, "height_A": 1.77, "nearest_neighbours_A": {"S": [2.39, 2.39], "Hf": [2.79, 2.79, 3.02]}}, {"hop": "climbed", "top_eV": 1.57, "images_height_A": [1.77, 1.42, 1.23, 0.81, 0.8], "images_eV": [0.0, 0.87, 0.97, 1.57, 1.55], "images_cell_moment_muB": [1.0, 1.0, 1.0, 1.0, 1.0]}, {"minimum_eV": 1.55, "height_A": 0.8, "nearest_neighbours_A": {"S": [2.46, 2.5], "Hf": [2.55, 2.68, 3.21, 3.26]}}, {"hop": "climbed", "top_eV": 1.84, "images_height_A": [0.8, 0.5, -0.01, -0.53, -0.8], "images_eV": [1.55, 1.68, 1.84, 1.67, 1.55], "images_cell_moment_muB": [1.0, 1.0, 1.0, 1.0, 1.0]}, {"minimum_eV": 1.55, "height_A": -0.8, "nearest_neighbours_A": {"S": [2.46, 2.5], "Hf": [2.55, 2.68, 3.21, 3.26]}}, {"hop": "a copy of another by symmetry", "top_eV": 1.57, "images_height_A": [-0.8, -0.81, -1.23, -1.42, -1.77], "images_eV": [1.55, 1.57, 0.97, 0.87, 0.0], "images_cell_moment_muB": [1.0, 1.0, 1.0, 1.0, 1.0]}, {"minimum_eV": 0.0, "height_A": -1.77, "nearest_neighbours_A": {"S": [2.39, 2.39], "Hf": [2.79, 2.79, 3.02]}}], "crosses_this_far_from_the_axis_A": 0.0, "higher_paths_tops_eV": [2.43]}, "structures": {"about": "Cartesian positions in Å, from r²SCAN+rVV10, of the guest and of 24 of the sheet's atoms about its way.", "cell": [[14.533, 0.0, 0.0], [-7.267, 12.586, 0.0], [0.0, 0.0, 17.0]], "empty": ["Hf -1.06 1.83 0.00", "Hf -2.77 4.80 0.00", "S -0.89 3.70 1.48", "S -2.76 2.62 -1.48", "Hf 2.77 -4.80 0.00", "Hf 1.06 -1.83 0.00", "S 2.75 -2.62 1.48", "S 0.89 -3.70 -1.48", "Hf 2.98 1.72 -0.24", "S 4.49 0.56 1.36", "S 2.60 -0.50 -1.38", "Hf 0.92 4.74 -0.04", "S 2.73 3.61 1.36", "S 0.87 2.50 -1.38", "Hf 4.57 -1.57 -0.05", "S 4.68 2.70 -1.57", "S -4.68 -2.70 1.57", "Hf -4.57 1.57 0.05", "S -2.60 0.50 1.38", "S -4.49 -0.56 -1.36", "Hf -0.92 -4.74 0.05", "Hf -2.97 -1.72 0.24", "S -0.87 -2.50 1.38", "S -2.73 -3.61 -1.36"], "landing_from_above": ["Ta -0.50 -0.29 1.75", "Hf -0.94 1.68 -0.18", "Hf -2.77 4.73 -0.04", "S -0.88 3.57 1.37", "S -2.82 2.63 -1.53", "Hf 2.71 -4.76 -0.04", "Hf 0.99 -1.66 -0.18", "S 2.66 -2.55 1.37", "S 0.87 -3.75 -1.53", "Hf 2.76 1.59 -0.07", "S 4.46 0.50 1.42", "S 2.73 -0.50 -1.51", "Hf 0.91 4.74 -0.05", "S 2.66 3.61 1.42", "S 0.93 2.61 -1.51", "Hf 4.56 -1.58 -0.05", "S 4.55 2.62 -1.41", "S -4.57 -2.64 1.62", "Hf -4.50 1.55 0.01", "S -2.68 0.65 1.49", "S -4.45 -0.58 -1.34", "Hf -0.91 -4.67 0.01", "Hf -2.79 -1.61 0.30", "S -0.78 -2.65 1.50", "S -2.73 -3.57 -1.34"], "top_of_the_path": ["Ta 0.00 -0.01 -0.01", "Hf -0.97 2.23 -0.77", "Hf -2.76 4.84 -0.18", "S -0.84 3.74 1.13", "S -3.03 2.83 -1.91", "Hf 2.77 -4.85 0.16", "Hf 0.98 -2.24 0.79", "S 3.04 -2.84 1.92", "S 0.85 -3.73 -1.11", "Hf 2.67 1.72 -0.16", "S 4.40 0.63 1.41", "S 2.20 -0.67 -0.90", "Hf 0.93 4.91 -0.26", "S 2.57 3.67 1.33", "S 1.11 2.91 -1.87", "Hf 4.47 -1.61 0.22", "S 4.55 2.60 -1.49", "S -4.55 -2.61 1.49", "Hf -4.47 1.61 -0.22", "S -2.19 0.66 0.91", "S -4.41 -0.62 -1.41", "Hf -0.94 -4.91 0.26", "Hf -2.69 -1.72 0.16", "S -1.12 -2.90 1.86", "S -2.57 -3.67 -1.33"]}, "run_times": ["relaxation with r²SCAN+rVV10 in our DFT code (3 atoms): 8 s on 8 vCPUs (AMD EPYC).", "starting structures, relaxed by the learned potential PET-MAD-S 1.6 (46 atoms): 45 s on 4 vCPUs (AMD EPYC).", "r²SCAN+rVV10 relaxations in our DFT code, with searches for lower electronic states, 26 runs (46 to 47 atoms): 155 to 911 s each on 16 vCPUs (AMD EPYC, Intel Xeon).", "a search for resting places and paths, by the learned potential PET-MAD-S 1.6 (47 atoms): 668 s on 8 vCPUs (AMD EPYC).", "r²SCAN+rVV10 climbing elastic band in our DFT code, with a search for lower electronic states at its top, 5 runs (47 atoms): 867 to 4,027 s each on 16 vCPUs (AMD EPYC, Intel Xeon).", "single points in our DFT code, with searches for lower electronic states, by r²SCAN+rVV10, rev-vdW-DF2, RPBE, 4 runs (1 to 47 atoms): 50 to 1,364 s each on 16 vCPUs (AMD EPYC, Intel Xeon).", "HSE06+rVV10 single point in our DFT code, started from r²SCAN+rVV10's, with searches for lower electronic states, 2 runs (47 atoms): 25 to 82 s each on one H100.", "single points in our DFT code, with searches for lower electronic states, by r²SCAN+rVV10 (46 atoms): 126 s on 16 vCPUs (Intel Xeon).", "HSE06+rVV10 single point in our DFT code, started from r²SCAN+rVV10's, with searches for lower electronic states, 2 runs (1 to 46 atoms): 14 to 52 s each on one H200.", "r²SCAN+rVV10 relaxation of the solid metal in our DFT code (1 atoms): 18 s on 8 vCPUs (AMD EPYC)."]}